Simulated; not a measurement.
{"formula": "YZr2Rh3", "space_group": "P4/mmm", "property": "relaxed structure and formation energy", "method": {"name": "r²SCAN", "program": "dft", "known_error": "On alloys and other crystals with few anions or none in our tests, it missed measured formation enthalpies by 0.05 eV per atom and volumes by 1.5% on average. Its competing phases and elements may have used any of our builds. Put on one zero, their energies agreed within 0.13 meV per atom in nine of ten, but about one magnetic run in fifty ended in another state."}, "notes": ["A learned potential took the relaxation's first steps, and DFT finished it. No distortion of lower symmetry was looked for, except any that an order of spins or orbitals brings, so the crystal may be unstable against one.", "The hull is built from a list of measured and predicted phases of these elements, in the same method. Most of those were relaxed by a learned potential and then loosely by DFT, which in a few left the potential's cell as it was.", "In our tests the cohesive energies of 22 transition metals missed by 0.4 eV per atom on average, and a compound carries its elements' errors in proportion.", "The states at the Fermi level are averaged over about 0.1 eV.", "A label such as Rh1 counts that element's sites, in the structure's order.", "The formation energy is relative to hcp Y (ferromagnetic in r²SCAN, unlike the real metal; the moments lower that metal by about 40 meV per Y atom), ω-Zr (lower in r²SCAN than its usual form) and fcc Rh.", "Our list of phases has no other structure of this formula, so none was compared."], "values": {"formation_energy_eV_per_atom": -0.843, "energy_above_hull_meV_per_atom": 29, "cohesive_energy_eV_per_atom": 6.15, "band_gap_eV": 0.0, "states_at_fermi_level_per_eV_per_atom": 0.77, "unenhanced_sommerfeld_coefficient_mJ_per_K2_per_mol_of_atoms": 1.82, "density_g_per_cm3": 8.64, "volume_Å3_per_atom": 18.58, "magnetic_order": "none", "dimensions_of_bonding": 3, "is_polar": false, "nearest_neighbours_Å": {"Zr–Rh": 2.75, "Y–Rh": 3.07}, "neighbours": {"Y": "8 Rh at 3.07 Å, 4 Y at 3.28 Å and 2 Zr at 3.49 Å", "Zr": "8 Rh (4 at 2.75 and 4 at 2.86 Å), 5 Zr (4 at 3.28 and 1 at 3.36 Å) and 1 Y at 3.49 Å", "Rh1": "8 Zr at 2.86 Å and 6 Rh (2 at 3.16 and 4 at 3.28 Å)", "Rh2": "4 Zr at 2.75 Å, 4 Y at 3.07 Å and 5 Rh (1 at 3.16 and 4 at 3.28 Å)"}, "lowest_mixture_of_other_formulas": [{"formula": "ZrRh", "space_group": "Pnma", "share_of_atoms": 0.667, "formation_energy_eV_per_atom": -0.871, "structure_is_from": "the Materials Project"}, {"formula": "YRh", "space_group": "Pm-3m", "share_of_atoms": 0.333, "formation_energy_eV_per_atom": -0.874, "structure_is_from": "the Materials Project"}], "energy_above_that_mixture_meV_per_atom": 29}, "structure": {"cell": {"a": 3.284, "c": 10.339}, "sites": [["Y", "1a", 0, 0, 0], ["Zr", "2g", 0, 0, 0.3377], ["Rh", "1d", 0.5, 0.5, 0.5], ["Rh", "2h", 0.5, 0.5, 0.1947]], "relaxed_in": "r²SCAN", "before_relaxation": {"source": "a calculated one from the Alexandria database", "space_group": "P4/mmm", "cell": {"a": 3.309, "c": 10.351}, "sites": [["Y", "1a", 0, 0, 0], ["Zr", "2g", 0, 0, 0.337], ["Rh", "1d", 0.5, 0.5, 0.5], ["Rh", "2h", 0.5, 0.5, 0.1909]]}}, "notes_on_the_results": {"notes": ["No lower state came from starting with parallel or opposed spins."]}, "run_times": {"relaxation_and_ground_state": ["The learned potential PET-MAD, first guess at the structure, which DFT may not use (6 atoms): 12 s on 4 vCPUs (AMD EPYC).", "r²SCAN single point, 11 runs: from 7 s (6 atoms, 288 k-points, light settings) to 30 s (12 atoms, 144 k-points, spin-polarised, light settings) on 4 vCPUs (AMD EPYC), summing to 3.0 min.", "r²SCAN relaxation (6 atoms, 324 k-points, 6 steps): 17 s on 4 vCPUs (AMD EPYC).", "r²SCAN relaxation (6 atoms, 768 k-points, 5 steps): 9 s on 16 vCPUs (AMD EPYC).", "r²SCAN single point with band energies (6 atoms, 392 k-points, bands at 196 k-points): 18 s on 4 vCPUs (AMD EPYC).", "Together these used 18 vCPU-minutes."]}}